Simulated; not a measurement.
{"formula": "Fe2Ta2O7", "space_group": "C2/m", "property": "band gap and magnetic moments under pressure", "method": {"name": "r²SCAN+U (U = 2.5 eV on Fe), from cells of slightly less and more volume with the shape and atoms relaxed, at 0 K", "program": "dft", "known_error": "In our tests of r²SCAN on nine mostly stiff crystals without moments, the gap's dE/d ln V was on average 1.0 eV from the measured one and its dE/dP 7 meV per GPa, though a soft crystal's error per GPa can be many times that, and those tests say nothing of a magnet's slopes."}, "notes": ["The slopes leave out spin–orbit coupling, which can change them.", "The remaining notes are on the crystal's structure and ground state.", "In our tests on oxides, the gap in r²SCAN with a U missed measured ones by 0.5 eV on average, and was about as often too wide as too narrow.", "r²SCAN+U can choose the wrong magnetic order, or give one to a crystal that really has none."], "caution": "Some of these results are doubtful; see the notes after them.", "structure": {"cell": {"a": 6.547, "b": 8.994, "c": 5.28, "beta": 99.46}, "sites": [["Fe", "4g", 0, 0.3075, 0], ["Ta", "4i", 0.2593, 0, 0.3881], ["O", "2c", 0, 0, 0.5], ["O", "4i", 0.4333, 0, 0.7202], ["O", "8j", 0.2309, 0.1725, 0.1962]], "relaxed_in": "r²SCAN+U (U = 2.5 eV on Fe)", "starting_structure": "a calculated one from the Alexandria database"}, "values": {"gap_slope_with_pressure_meV_per_GPa": null, "gap_slope_with_log_volume_eV": null, "least_direct_gap_slope_with_log_volume_eV": null, "log_moment_slope_with_log_volume": 0.05, "hydrostatic_bulk_modulus_GPa": 84.7}, "ground_state": {"method": "r²SCAN+U", "program": "dft", "energy_above_hull_meV_per_atom": 84, "band_gap_eV": 2.46, "band_gap_with_spin_orbit_eV": 2.43, "magnetic_order": "antiferromagnetic"}, "notes_on_the_results": {"notes": ["With 2% less and more volume (steps of 0.02 in ln V), and the shape and atoms relaxed, in the same magnetic order, the pressure changes by +1.67 and −1.72 GPa, which is a bulk modulus of 84.7 GPa. Each 1% of volume changes a by −0.14%, b by 1.00% and c by 0.16%, and the angles too.", "The r²SCAN+U gap changes by −60 meV when squeezed and by +77 meV when stretched. Those make no single slope. The squeezed side alone gives a dE/d ln V of 2.98 eV and the stretched side 3.85, and neither counts as a result.", "The least direct gap changes by −59 meV when squeezed and by +76 meV when stretched. Those make no single slope. The squeezed side alone gives a dE/d ln V of 2.97 eV and the stretched side 3.82, and neither counts as a result.", "The integral of the spin density's size, which is 0.71 μB per atom, changes by −0.10% when squeezed and by +0.10% when stretched, so d ln m/d ln V is 0.05.", "Its elastic constants didn't settle whether the structure is mechanically stable, and these results are for it with its symmetry kept.", "The remaining notes are on the crystal's structure and ground state.", "The lowest calculated mixture of competing phases rests on the fitted energy of Fe, with which that metal's compounds are usually off by 0.1 eV for each of its atoms, and seldom by over 0.3. Alloys and other metal-rich compounds of Fe are left out in r²SCAN+U, and one of them might lower the mixture."]}, "run_times": {"this_property": ["r²SCAN+U relaxation in a fixed cell, 9 runs (22 atoms, 147 k-points, spin-polarised): from 20 s (4 steps) to 88 s (5 steps) on 16 vCPUs, summing to 5.9 min.", "r²SCAN+U single point with band energies, 3 runs (22 atoms, 147 k-points, spin-polarised): from 15 s to 41 s (both of those: bands at 59 k-points) on 16 vCPUs, summing to 73 s.", "Together these used 1.9 vCPU-hours."]}}